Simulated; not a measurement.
{"formula": "Zn2(BO3)Cl", "space_group": "R-3c", "property": "effective masses", "method": {"name": "r²SCAN without spin–orbit coupling or phonons, as the bare bands' conductivity masses, averaged over each edge's carriers at 300 K", "program": "The DFT code and BoltzTraP2 26.3.1", "known_error": "In our tests against HSE06 with spin–orbit coupling, r²SCAN's mean masses were 8% off for the electrons of 12 semiconductors and 13% off for the holes of nine, which were mostly too light."}, "notes": ["A carrier's mass is the harmonic mean over directions.", "The distance to the next band is the least at one k-point, among the states within 0.1 eV of the edge.", "Coordinates of k are in the reciprocal axes of the conventional cell.", "The remaining notes are on the crystal's structure and ground state.", "The gap in r²SCAN is typically 20 to 30% too narrow, by our tests."], "structure": {"cell": {"a": 4.979, "c": 35.329}, "sites": [["Zn", "12c", 0, 0, 0.0646], ["B", "6a", 0, 0, 0.25], ["O", "18e", 0.2758, 0, 0.25], ["Cl", "6b", 0, 0, 0]], "relaxed_in": "r²SCAN", "starting_structure": "a calculated one, made by putting other elements into a structure from the Materials Project or the Crystallography Open Database and relaxing it with the learned potential PET-OMat"}, "values": {"electron_mass_mₑ": 0.49, "electron_masses_by_direction_mₑ": {"in the ab plane": 0.51, "along c": 0.47}, "electron_density_of_states_mass_mₑ": 0.49, "effective_density_of_conduction_states_at_300_K_per_cm3": 8.6e+18, "conduction_bottom_at": "Γ", "distance_to_the_next_conduction_band_eV": 1.35, "hole_mass_mₑ": 2.3, "hole_masses_by_direction_mₑ": {"in the ab plane": 1.6, "along c": 17}, "hole_density_of_states_mass_mₑ": 7.9, "effective_density_of_valence_states_at_300_K_per_cm3": 5.6e+20, "valence_top_at": "near k = (0.31, 0.33, 0.17)", "distance_to_the_next_valence_band_eV": 0.0}, "ground_state": {"method": "r²SCAN", "program": "dft", "energy_above_hull_meV_per_atom": 14, "magnetic_order": "none"}, "run_times": {"this_property": ["r²SCAN single point with band energies, 2 runs (14 atoms, 49 k-points): 7 s (bands at 1 k-point) and 17 s (bands at 42 k-points) on 4 vCPUs (Intel Xeon).", "r²SCAN single point with band energies, 4 runs (14 atoms, 49 k-points): from 8 s (bands at 179 k-points) to 25 s (bands at 320 k-points) on 16 vCPUs, summing to 59 s.", "BoltzTraP2, band interpolation and Boltzmann transport (14 atoms, 5 bands, 351 irreducible k-points): 6 s on 4 vCPUs (AMD EPYC).", "Together these used 18 vCPU-minutes."]}}